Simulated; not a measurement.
{"material": "Fm-3m ScSb(100) on Pnma TiB(001)", "family": "joints between two conductors", "design": {"substrate": "TiB", "film": "ScSb", "fit": 1}, "method": "One abrupt interface between two stoichiometric slabs in vacuum, at 0 K, with the film strained to the substrate. Indices are on the axes of each space group's standard setting. Each crystal was relaxed beforehand in r²SCAN+rVV10 in VASP. The learned potential PET-MAD ranked its faces and endings, and with D3 chose the arrangement, and but for magnetic metals and some other magnets set the film's thinning and inner displacements and each slab's far face, which DFT holds as they are. r²SCAN+rVV10 in our DFT code (PAW, 480 eV, dipole correction) relaxed up to 6 Å on each side of the interface, and the same atoms of each slab alone, for up to three pairs of endings. The values are those of the pair with the highest work of separation less the cost of its two cuts, which is the potential's less what the bare slabs gain in DFT.", "check_against_measurements": {"summary": "The works were compared with published values for 30 pairs. The 6 pairs of solid elements, whose values rest on estimated surface energies, were 0.27 J/m² off (root mean square), but the 24 of a metal on a carbide, nitride or boride, mostly measured as liquid drops and then raised by 28% (the median by which the solid metals' calculated surface energies exceed their liquids' measured surface tensions), were 1.3 J/m² too high on average, and their differences hardly beat predicting none (1.15 against 1.26 J/m²). The work functions of 41 faces, nearly all of elements, were 0.31 eV off, and 0.11 eV too low on average. Works between other compounds, and the distance, are unchecked. About a fifth of the library was added after this comparison: most of its magnets, ordered alloys and semimetals, every crystal of over 24 atoms, and those with Pr, Nd or a noble gas.", "properties": {"work of separation": {"bar": "missed, with an error in a change of 1.18 J/m², against a bar of 0.45 and 1.44 for predicting no change", "least_change_taken_as_resolved": "1.45 J/m²"}, "contact potential": {"bar": "missed, with an error in a change of 0.41 eV, against a bar of 0.30 and 0.82 for predicting no change", "least_change_taken_as_resolved": "0.45 eV"}}}, "warnings": ["Nothing tests how far the two crystals would react in time, or whether this interface could be grown. Other faces, endings or oxygen contents can give very different values."], "substrate": {"formula": "TiB", "space_group": "Pnma", "lattice_lengths_A": [6.101, 3.047, 4.554], "face": "(001)", "cells_in_the_ending": 1, "outer_planes_before_relaxing": "TiB, TiB at 1.1 Å, TiB at 2.3 Å", "on_the_relaxed_bare_face": "each element's outermost atom lies at a depth of 0.0 Å for Ti and 0.3 Å for B", "bare_work_function_eV": 3.8}, "film": {"formula": "ScSb", "space_group": "Fm-3m", "lattice_lengths_A": [5.872, 5.872, 5.872], "face": "(100)", "cells_in_the_ending": 1, "outer_planes_before_relaxing": "ScSb, ScSb at 2.9 Å", "on_the_relaxed_bare_face": "each element's outermost atom lies at a depth of 0.0 Å for Sb and 0.2 Å for Sc", "note": "The lattice lengths are the unstrained crystal's, and the bare levels the strained film's.", "bare_work_function_eV": 4.28}, "fit": "2 cells of ScSb(100) on 2 of TiB(001), with [010] along [010], in 37.2 Å² and 64 atoms; the film is strained by +3.9% and +3.8% in the plane and −1.3% along its normal", "values": {"work_of_separation_J_per_m2": 2.62, "shortest_distance_across_A": 2.36, "contact_potential_eV": 0.48}, "standard_errors": {}, "definitions": {"work_of_separation_J_per_m2": "The energy to part the interface into two relaxed slabs, with the film still strained.", "shortest_distance_across_A": "The shortest distance between an atom of the substrate and one of the film.", "contact_potential_eV": "The film's work function less the substrate's, on the bare faces that join."}, "search": ["the learned potential PET-MAD, with D3's dispersion, relaxed 30 placings of 3 pairs of endings, and has a work of separation of 3.05 J/m² for this one", "TiB ends, before relaxing and in one cell of its face, in TiB, TiB at 1.1 Å, TiB at 2.3 Å", "ScSb ends, before relaxing and in one cell of its face, in ScSb, ScSb at 2.9 Å"], "other_endings": ["in the same DFT with TiB ending in TiB, TiB at 1.3 Å, TiB at 2.3 Å, which ranks 0.12 J/m² behind: contact potential +0.70 eV and work of separation 2.42 J/m², with a bare work function of 3.58 eV for TiB and Sc–B nearest across (its joined cell's furthest atom, of Sc, moved 0.50 Å)", "in the same DFT with TiB ending in B, TiB at 1.0 Å, TiB at 2.2 Å, which ranks 0.17 J/m² behind: contact potential +0.41 eV and work of separation 2.64 J/m², with a bare work function of 3.87 eV for TiB and Sc–B nearest across (its joined cell's furthest atom, of Sc, moved 0.90 Å)"], "bonding": "shortest distance across 2.36 Å (Sb–B, the film's atom first); contacts within 1.17 times their covalent radii and 0.7 Å of both atoms' shortest: Sb–B 2.7 per nm² at 2.36 Å, Sc–B 2.7 per nm² at 2.45 Å, Sb–Ti 13.4 per nm² at 2.85–2.95 Å, Sc–Ti 13.4 per nm² at 3.15–3.19 Å", "structure": {"cell_A": [[6.094, 0.0, 0.0], [0.0, 6.101, 0.0], [0.0, 0.0, 38.4]], "symbols": "Ti B B Ti Ti B B Ti Ti B B Ti Ti B B Ti Ti B B Ti Ti B B Ti Ti B B Ti Ti B B Ti Ti B B Ti Ti B B Ti Ti B B Ti Ti B B Ti Sc Sb Sc Sb Sc Sb Sc Sb Sc Sb Sc Sb Sc Sb Sc Sb", "substrate_atoms": 48, "positions_from_the_learned_potential_A": [[2.28, 4.27, 7.57], [0.76, 5.84, 7.85], [2.28, 0.2, 8.52], [0.76, 1.95, 8.68], [0.76, 4.99, 9.9], [2.28, 3.22, 9.94], [0.76, 2.86, 10.85], [2.29, 1.08, 10.96], [2.29, 4.13, 12.13], [0.76, 5.92, 12.24], [2.29, 0.18, 13.14], [0.76, 1.97, 13.24], [0.76, 5.02, 14.4], [2.29, 3.23, 14.5], [0.76, 2.87, 15.4], [2.28, 1.08, 15.51], [2.29, 4.13, 16.67], [0.76, 5.92, 16.75], [2.29, 0.18, 17.69], [0.76, 1.95, 17.8], [0.76, 5.05, 18.89], [2.29, 3.25, 19.13], [0.76, 2.97, 19.92], [2.29, 1.11, 20.0], [5.33, 4.27, 7.57], [3.81, 5.84, 7.85], [5.33, 0.2, 8.52], [3.81, 1.95, 8.68], [3.81, 4.99, 9.9], [5.33, 3.22, 9.94], [3.81, 2.86, 10.85], [5.33, 1.08, 10.96], [5.33, 4.13, 12.13], [3.81, 5.92, 12.24], [5.33, 0.18, 13.14], [3.81, 1.97, 13.24], [3.81, 5.02, 14.4], [5.33, 3.23, 14.5], [3.81, 2.87, 15.4], [5.34, 1.08, 15.51], [5.33, 4.13, 16.67], [3.81, 5.9, 16.78], [5.33, 0.18, 17.69], [3.81, 1.93, 17.73], [3.81, 5.03, 19.01], [5.33, 3.25, 19.14], [3.81, 2.78, 19.8], [5.33, 1.11, 20.0], [3.81, 5.62, 30.57], [3.81, 2.57, 30.83], [3.81, 2.57, 27.86], [3.8, 5.62, 27.78], [3.81, 5.61, 24.88], [3.81, 2.58, 24.98], [3.81, 2.77, 22.19], [3.81, 5.7, 21.87], [0.76, 2.57, 30.57], [0.76, 5.62, 30.83], [0.76, 5.62, 27.86], [0.76, 2.57, 27.78], [0.76, 2.67, 24.97], [0.76, 5.65, 24.81], [0.76, 5.07, 21.86], [0.76, 2.11, 22.13]], "relaxed_positions_A": [[2.28, 4.27, 7.57], [0.76, 5.84, 7.85], [2.28, 0.2, 8.52], [0.76, 1.95, 8.68], [0.76, 4.99, 9.9], [2.28, 3.22, 9.94], [0.76, 2.86, 10.85], [2.29, 1.08, 10.96], [2.29, 4.13, 12.13], [0.76, 5.92, 12.24], [2.29, 0.18, 13.14], [0.76, 1.97, 13.24], [0.76, 5.02, 14.4], [2.29, 3.23, 14.5], [0.76, 2.87, 15.41], [2.29, 1.09, 15.51], [2.28, 4.14, 16.68], [0.76, 5.92, 16.77], [2.29, 0.18, 17.7], [0.76, 1.96, 17.77], [0.76, 5.06, 18.91], [2.29, 3.25, 19.03], [0.76, 2.98, 19.83], [2.28, 1.15, 20.01], [5.33, 4.27, 7.57], [3.81, 5.84, 7.85], [5.33, 0.2, 8.52], [3.81, 1.95, 8.68], [3.81, 4.99, 9.9], [5.33, 3.22, 9.94], [3.81, 2.86, 10.85], [5.33, 1.08, 10.96], [5.33, 4.13, 12.13], [3.81, 5.92, 12.24], [5.33, 0.18, 13.14], [3.81, 1.97, 13.24], [3.81, 5.02, 14.4], [5.33, 3.23, 14.5], [3.81, 2.87, 15.41], [5.33, 1.09, 15.51], [5.33, 4.14, 16.68], [3.81, 5.91, 16.81], [5.33, 0.18, 17.7], [3.81, 1.96, 17.73], [3.81, 5.01, 19.02], [5.33, 3.25, 19.03], [3.81, 2.81, 19.8], [5.34, 1.15, 20.01], [3.81, 5.63, 30.66], [3.81, 2.58, 30.92], [3.81, 2.57, 27.95], [3.81, 5.62, 27.87], [3.81, 5.63, 24.95], [3.81, 2.57, 25.07], [3.81, 2.76, 22.25], [3.81, 5.69, 21.89], [0.76, 2.58, 30.66], [0.76, 5.63, 30.92], [0.76, 5.62, 27.95], [0.76, 2.57, 27.87], [0.76, 2.59, 25.04], [0.76, 5.63, 24.99], [0.76, 5.35, 22.07], [0.76, 2.36, 22.11]], "largest_force_eV_per_A": 0.054}, "run_times": ["structure search with the learned potential PET-MAD and D3 (64 atoms): 209 s on 16 vCPUs (AMD EPYC).", "r²SCAN+rVV10 relaxation of a slab in our DFT code, 7 runs (16 to 64 atoms): 20 to 224 s each on 16 vCPUs (AMD EPYC, Intel Xeon).", "r²SCAN+rVV10 single point of a slab in our DFT code, 7 runs (16 to 64 atoms): 20 to 139 s each on 16 vCPUs (AMD EPYC)."]}